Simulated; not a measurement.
{"formula": "LaNi4Sn2", "space_group": "I4/mcm", "property": "plasma frequency and Fermi velocity", "method": {"name": "r²SCAN", "program": "The DFT code and BoltzTraP2 26.3.1", "known_error": "In our tests on 28 metals, its plasma frequencies missed the measured ones by 13% in the median and were mostly too high, most of all in the magnets Fe and FeSn, at 1.7 and 2.6 times the measured."}, "notes": ["BoltzTraP2 interpolated the bands from 574 irreducible k-points. The sums over the Fermi surface are at 300 K, without spin–orbit coupling. The plasma frequency is Drude's, unscreened. All electrons are taken to have one mean free path λ, which isn't calculated. Correlations that make electrons heavier are left out."], "values": {"plasma_frequency_eV": 3.07, "rms_fermi_velocity_1e5_m_per_s": 3.32, "resistivity_times_mean_free_path_1e-16_ohm_m2": 18.3, "lowest_plasma_frequency_eV": 2.79, "highest_plasma_frequency_eV": 3.56, "resistivity_times_mean_free_path_along_best_axis_1e-16_ohm_m2": 14.1, "resistivity_times_mean_free_path_along_worst_axis_1e-16_ohm_m2": 21.5}, "structure": {"cell": {"a": 7.711, "c": 7.883}, "sites": [["La", "4a", 0, 0, 0.25], ["Ni", "16l", 0.1341, 0.6341, 0.1615], ["Sn", "8h", 0.338, 0.838, 0]], "relaxed_in": "r²SCAN", "starting_structure": "a calculated one from the Materials Project"}, "ground_state": {"method": "r²SCAN", "program": "dft", "energy_above_hull_meV_per_atom": 8, "magnetic_order": "none"}, "notes_on_the_results": {"notes": ["The plasma frequency is 2.79 eV in the ab plane and 3.56 along c, with a root mean square of 3.07. On their own k-mesh, these sums have 0.55 states per eV and atom at the Fermi level.", "The resistivity times λ is 21.5 × 10⁻¹⁶ Ω m² in the ab plane and 14.1 along c, with a harmonic mean of 18.3."]}, "run_times": {"this_property": ["r²SCAN single point with band energies (14 atoms, 192 k-points, bands at 40 k-points): 26 s on 4 vCPUs (AMD EPYC).", "r²SCAN single point with band energies, 6 runs (14 atoms, 192 k-points): from 14 s (bands at 94 k-points) to 51 s (bands at 320 k-points) on 16 vCPUs, summing to 3.5 min.", "BoltzTraP2, band interpolation and Boltzmann transport, 4 runs (14 atoms): from 3 s (7 bands, 40 irreducible k-points) to 6 s (8 bands, 574 irreducible k-points) on 4 vCPUs (AMD EPYC), summing to 16 s.", "Together these used 58 vCPU-minutes."]}}